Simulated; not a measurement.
{"title": "Infrared bands before and after a step. First ligand exchange, on hydroxylated α-Al₂O₃(0001), with 15.3 bridging OH per nm²: SiPh(OMe)₃ binds at O–H and loses OMe as MeOH", "sort": "first ligand exchange", "process": "Steps of this sort occur in an inhibitor's adsorption for area-selective deposition. These molecules and this surface are one of many combinations that were calculated for comparison, and need not be a working process.", "equation": "O–H* + SiPh(OMe)₃ → O–SiPh(OMe)₂* + MeOH", "notation": "A star marks what is bound to the surface. Ph is phenyl and OMe is methoxo.", "surface": "hydroxylated α-Al₂O₃(0001), with 15.3 bridging OH per nm²", "molecules": ["SiPh(OMe)₃, trimethoxy(phenyl)silane", "MeOH, methanol"], "series": [{"series": "on several surfaces: SiPh(OMe)₃ binds at X–H and loses OMe as MeOH", "what_changes": "the surface", "here": "hydroxylated α-Al₂O₃(0001), with 15.3 bridging OH per nm²"}, {"series": "on hydroxylated α-Al₂O₃(0001), with 15.3 bridging OH per nm²: a precursor of Si binds at O–H and loses OMe as MeOH", "what_changes": "the rest of the precursor", "here": "SiPh(OMe)₃"}], "method": {"structures": "The slab was cut from the bulk crystal, with 4 Al–O₃–Al layers, of which the lowest is held. Each outer Al was replaced by three H. Its back is bare and relaxed. The cell has r²SCAN+rVV10's own lattice constants. A learned potential (or in a few steps a rule) proposed the step's product, and r²SCAN+rVV10 in our DFT code relaxed it and the surface before the step. Lower forms may exist. The periodic cell is 12.58 by 12.58 Å at 120°, with about 10 Å of vacuum along z. For this record each method relaxed all but the 35 held atoms again, in that same cell, by our quasi-Newton optimiser on VASP's forces, to 0.015 eV/Å unless a doubt says otherwise.", "dft": "Plane-wave PAW DFT in VASP 6.6.1, with a cutoff of 520 eV, the Γ point alone, Gaussian smearing of 0.01 eV, a dipole correction, and no spin unless a note says so. A value is r²SCAN+rVV10's unless it names another method.", "vibrations": "Each method's force constants are from central differences of its forces, at ±0.03 Å, or ±0.015 Å for an H on C, N, O, F or another H. Only the atoms whose positions are listed move: the added and the reacting groups, some other groups whose bond to H the step stretches, shortens or turns, and some of the atoms that hold them. The others are held in place, and atoms that a translation of the slab relates share their constants.", "bands": "A band gathers nearby modes with one assignment, and gives their summed intensity and their mean wavenumber, weighted by the intensities of r²SCAN+rVV10's modes. Another method's modes, and those with every moving H replaced by D, are matched by overlap, and left out where that is poor. Modes under 300 cm⁻¹ aren't given, nor the slab's own, nor most that are dark because like groups move out of phase. A band's coupling is the kinetic energy that the held neighbours would have as free masses, as a share of its own. It's stated from 4%, where the band is less sure, and the band is left out from 8%, or from 30% for a ligand's own motion. Some that are given still lie among the slab's own phonons, and would mix with them.", "assignments": "Our code makes the assignments, by each bond's share of the potential energy and the bends' kinetic energies. Shares are rough for bends, and for bonds in a ring or a bridge, so a name with a share under half is unsure too. “On” lists a group's bonded neighbours, and a dash says nothing of a bond's order. Symmetric and antisymmetric compare a bridge's bonds to like atoms, and otherwise the like bonds of the atom that is named first. A skeletal bend changes the directions of the named atom's bonds to heavy atoms. Its share is scaled down above 1100 cm⁻¹, where such motion is mostly recoil. A group is called hydrogen-bonded if its H points towards a C, N, O or F within 2.2 Å, and weakly so within 2.6 Å. Those limits are 2.3 and 2.9 Å for a heavier chalcogen or halogen, and 1.8 and 2.05 Å for a hydride. A force constant is the Cartesian one between the bond's two atoms, along the bond, and not a valence one.", "intensities": "An intensity is the usual double-harmonic one, per mole of cells, for only the named directions of the field. The normal one is from the slope of the whole cell's dipole, so it includes the slab's screening, and is that for a field in the vacuum. That slope is found from the forces in fields of ±0.1 V/Å in PBEsol, and otherwise from the displacements. The in-plane one sums both directions, from PBEsol's Born charges by perturbation theory, with no dipole correction. These are rough on so few k-points, and what their sum misses zero by is taken off the slab's own heavy atoms. ", "anharmonicity": "“With anharmonicity” is an estimate for stretches of H, which takes each bond as a Morse oscillator whose exponent is from DFT's forces at ±0.06 Å, with one exponent for all of a carbon's H. It's rough for hydrogen-bonded groups."}, "known_errors": ["Against 27 measured bands of groups on oxides and nitrides, mostly as powders or films, r²SCAN+rVV10's wavenumbers (with anharmonicity for stretches of H, and otherwise harmonic) are a median 1.5% off, or 27 cm⁻¹, with 11 too high. 25 are within 6%, and the worst is 9% off. Of 24 differences of 20 cm⁻¹ or more between like bands, 19 have the right sign, and their median error is 60%. 2 more measured bands couldn't be matched with a calculated one. 1 hadn't finished, and couldn't turn the verdict. That missed our marks, which were a median of 2.5%, nine in ten within 6%, four signs in five, and differences to 50%.", "Intensities weren't checked on surfaces. In 21 measured bands of 8 small gases, r²SCAN+rVV10's are a median 18% off, and lie between 0.7 and 1.6 times the measured ones, which are themselves unsure by 10 to 20%.", "On 10 structures, letting one more shell of atoms move moved the bands above 1200 cm⁻¹ by a median of under 0.1% (at most 0.9%), and moved or split the lower ones by a median 0.7% (at most 7.4%). The former's intensities of over 10 km/mol changed by a median of under 1% (at most 87%).", "On 10 structures, a cutoff of 800 eV with finer grids (or on a metal a finer k-mesh and semicore shells) moved the bands above 1200 cm⁻¹ by a median 0.4% (at most 0.9%), and moved or split the lower ones by a median 0.2% (at most 2.1%). The former's intensities of over 10 km/mol changed by a median 3% (at most 25%).", "Wavenumbers are unscaled, and are for this one structure at rest, with its periodic images moving in phase. Overtones, Fermi resonances, line widths, temperature, other conformers and sites, and coupling to groups that are held are all left out."], "before_the_step": {"moving_atoms": "H₄O₄", "modes_given": "8 of 24", "bands": [{"assignment": "O–H stretch of OH on two Al", "at": "O121 O122 O124", "modes": 3, "harmonic_per_cm": {"r²SCAN+rVV10": 3865, "rev-vdW-DF2": 3732, "PBEsol": 3757}, "with_anharmonicity_per_cm": 3678, "harmonic_with_D_per_cm": 2813, "bond_Å": {"r²SCAN+rVV10": 0.957, "rev-vdW-DF2": 0.968, "PBEsol": 0.968}, "force_constant_eV_per_Å2": 51.1}, {"assignment": "O–H stretch of OH on two Al", "at": "O114", "modes": 1, "harmonic_per_cm": {"r²SCAN+rVV10": 3806, "rev-vdW-DF2": 3672, "PBEsol": 3674}, "with_anharmonicity_per_cm": 3619, "harmonic_with_D_per_cm": 2769, "bond_Å": {"r²SCAN+rVV10": 0.961, "rev-vdW-DF2": 0.972, "PBEsol": 0.973}, "force_constant_eV_per_Å2": 49.2}, {"assignment": "bend of OH on two Al", "at": "O114", "modes": 1, "harmonic_per_cm": {"r²SCAN+rVV10": 931, "rev-vdW-DF2": 914, "PBEsol": 913}, "harmonic_with_D_per_cm": 706}, {"assignment": "bend of OH on two Al", "at": "O122 O124", "coupling_percent": 7, "modes": 2, "harmonic_per_cm": {"r²SCAN+rVV10": 807, "rev-vdW-DF2": 791, "PBEsol": 779}, "range_per_cm": [806, 818], "harmonic_with_D_per_cm": 637}, {"assignment": "bend of OH on two Al", "at": "O114 O121 O124", "coupling_percent": 7, "modes": 1, "harmonic_per_cm": {"r²SCAN+rVV10": 764, "rev-vdW-DF2": 749, "PBEsol": 738}, "harmonic_with_D_per_cm": 607}], "strongest_left_out_for_their_coupling": ["Al–O stretch of OH on two Al", "bend of OH on two Al", "symmetric Al–O stretch of OH on two Al", "skeletal bend at OH on two Al"], "agreement": "rev-vdW-DF2's wavenumbers lie a mean 2.5% below r²SCAN+rVV10's, and it agrees on the order of 4 of 4 pairs of bands 20 to 200 cm⁻¹ apart. PBEsol's wavenumbers lie a mean 3.0% below r²SCAN+rVV10's, and it agrees on the order of 4 of 4 pairs of bands 20 to 200 cm⁻¹ apart.", "positions_Å": "O114 1.55 6.67 11.35; O121 0.62 4.21 11.31; O122 -0.28 8.88 11.31; O124 4.21 7.32 11.31; H135 1.95 6.38 12.18; H141 0.79 4.47 12.22; H142 -0.11 9.14 12.22; H144 4.38 7.58 12.22"}, "after_the_step": {"moving_atoms": "Al₂SiC₈H₁₄O₆", "modes_given": "54 of 93", "bands": [{"assignment": "O–H stretch of weakly hydrogen-bonded OH on two Al", "at": "O122", "modes": 1, "harmonic_per_cm": {"r²SCAN+rVV10": 3793, "rev-vdW-DF2": 3658, "PBEsol": 3651}, "with_anharmonicity_per_cm": 3597, "harmonic_with_D_per_cm": 2761, "bond_Å": {"r²SCAN+rVV10": 0.96, "rev-vdW-DF2": 0.971, "PBEsol": 0.973}, "force_constant_eV_per_Å2": 48.9, "hydrogen_bond": "2.28 Å from H to C"}, {"assignment": "O–H stretch of hydrogen-bonded OH on two Al", "at": "O124", "modes": 1, "harmonic_per_cm": {"r²SCAN+rVV10": 3771, "rev-vdW-DF2": 3626, "PBEsol": 3600}, "with_anharmonicity_per_cm": 3571, "harmonic_with_D_per_cm": 2746, "bond_Å": {"r²SCAN+rVV10": 0.961, "rev-vdW-DF2": 0.973, "PBEsol": 0.976}, "force_constant_eV_per_Å2": 48.6, "hydrogen_bond": "1.92 Å from H to O"}, {"assignment": "O–H stretch of hydrogen-bonded OH on two Al", "at": "O121", "modes": 1, "harmonic_per_cm": {"r²SCAN+rVV10": 3610, "rev-vdW-DF2": 3450, "PBEsol": 3401}, "with_anharmonicity_per_cm": 3382, "harmonic_with_D_per_cm": 2629, "bond_Å": {"r²SCAN+rVV10": 0.968, "rev-vdW-DF2": 0.981, "PBEsol": 0.985}, "force_constant_eV_per_Å2": 44.6, "hydrogen_bond": "1.77 Å from H to O"}, {"assignment": "C–H stretch of CH on two C", "at": "C156 C157 C158 C159 C160", "modes": 5, "harmonic_per_cm": {"r²SCAN+rVV10": 3162, "rev-vdW-DF2": 3080, "PBEsol": 3092}, "range_per_cm": [3135, 3170], "with_anharmonicity_per_cm": 3035, "harmonic_with_D_per_cm": 2340, "normal_intensity_km_per_mol": {"r²SCAN+rVV10": 3.6, "rev-vdW-DF2": 3.1, "PBEsol": 3.5}, "in_plane_intensity_km_per_mol": {"PBEsol": 36}, "bond_Å": {"r²SCAN+rVV10": 1.086, "rev-vdW-DF2": 1.095, "PBEsol": 1.096}, "force_constant_eV_per_Å2": 31.9}, {"assignment": "antisymmetric C–H stretch of CH₃ on O", "at": "C167 C177", "modes": 4, "harmonic_per_cm": {"r²SCAN+rVV10": 3073, "rev-vdW-DF2": 2983, "PBEsol": 3000}, "range_per_cm": [3062, 3093], "by_field_per_cm": {"normal": 3080, "in_plane": 3072}, "with_anharmonicity_per_cm": 2940, "harmonic_with_D_per_cm": 2280, "normal_intensity_km_per_mol": {"r²SCAN+rVV10": 16, "rev-vdW-DF2": 14, "PBEsol": 9.3}, "in_plane_intensity_km_per_mol": {"PBEsol": 79}, "bond_Å": {"r²SCAN+rVV10": 1.094, "rev-vdW-DF2": 1.103, "PBEsol": 1.105}, "force_constant_eV_per_Å2": 29.5}, {"assignment": "symmetric C–H stretch of CH₃ on O", "at": "C167 C177", "modes": 2, "harmonic_per_cm": {"r²SCAN+rVV10": 2997, "rev-vdW-DF2": 2914, "PBEsol": 2924}, "range_per_cm": [2986, 3001], "by_field_per_cm": {"normal": 2993, "in_plane": 3000}, "with_anharmonicity_per_cm": 2863, "harmonic_with_D_per_cm": 2145, "normal_intensity_km_per_mol": {"r²SCAN+rVV10": 53, "rev-vdW-DF2": 53, "PBEsol": 50}, "in_plane_intensity_km_per_mol": {"PBEsol": 66}, "bond_Å": {"r²SCAN+rVV10": 1.094, "rev-vdW-DF2": 1.104, "PBEsol": 1.105}, "force_constant_eV_per_Å2": 29.4}, {"assignment": "C–C stretch of CH on two C", "at": "C156 C157 C158 C159 C160", "share_percent": 59, "mixed_with": "bend of CH on two C (22%)", "modes": 2, "harmonic_per_cm": {"r²SCAN+rVV10": 1620, "rev-vdW-DF2": 1579, "PBEsol": 1590}, "range_per_cm": [1602, 1623], "harmonic_with_D_per_cm": 1581, "normal_intensity_km_per_mol": {"r²SCAN+rVV10": 0.2, "rev-vdW-DF2": 0.2, "PBEsol": 0.3}, "in_plane_intensity_km_per_mol": {"PBEsol": 2.9}, "bond_Å": {"r²SCAN+rVV10": 1.394, "rev-vdW-DF2": 1.4, "PBEsol": 1.397}, "force_constant_eV_per_Å2": 31.8}, {"assignment": "bend of CH on two C", "at": "C156 C157 C159 C160", "share_percent": 71, "mixed_with": "C–C stretch of CH on two C (24%)", "modes": 1, "harmonic_per_cm": {"r²SCAN+rVV10": 1515, "rev-vdW-DF2": 1473, "PBEsol": 1464}, "harmonic_with_D_per_cm": 1377, "normal_intensity_km_per_mol": {"r²SCAN+rVV10": 0.3, "rev-vdW-DF2": 0.3, "PBEsol": 0.4}, "in_plane_intensity_km_per_mol": {"PBEsol": 1.5}}, {"assignment": "antisymmetric deformation of CH₃ on O", "at": "C167 C177", "share_percent": 74, "mixed_with": "umbrella of CH₃ on O (23%)", "modes": 4, "harmonic_per_cm": {"r²SCAN+rVV10": 1488, "rev-vdW-DF2": 1444, "PBEsol": 1426}, "range_per_cm": [1478, 1494], "harmonic_with_D_per_cm": 1082, "normal_intensity_km_per_mol": {"r²SCAN+rVV10": 4.1, "rev-vdW-DF2": 4.0, "PBEsol": 3.1}, "in_plane_intensity_km_per_mol": {"PBEsol": 21}}, {"assignment": "umbrella of CH₃ on O", "at": "C167 C177", "share_percent": 58, "mixed_with": "antisymmetric deformation of CH₃ on O (40%)", "modes": 2, "harmonic_per_cm": {"r²SCAN+rVV10": 1470, "rev-vdW-DF2": 1425, "PBEsol": 1406}, "range_per_cm": [1467, 1473], "harmonic_with_D_per_cm": 1070, "normal_intensity_km_per_mol": {"r²SCAN+rVV10": 1.2, "rev-vdW-DF2": 0.7, "PBEsol": 2.4}, "in_plane_intensity_km_per_mol": {"PBEsol": 6.3}}, {"assignment": "bend of CH on two C", "at": "C157 C158 C159", "share_percent": 55, "mixed_with": "C–C stretch of CH on two C (28%)", "modes": 1, "harmonic_per_cm": {"r²SCAN+rVV10": 1454, "rev-vdW-DF2": 1417, "PBEsol": 1413}, "normal_intensity_km_per_mol": {"r²SCAN+rVV10": 0.0, "rev-vdW-DF2": 0.0, "PBEsol": 0.1}, "in_plane_intensity_km_per_mol": {"PBEsol": 9.9}}, {"assignment": "C–C stretch of CH on two C", "at": "C156 C160", "share_percent": 72, "mixed_with": "bend of CH on two C (15%)", "modes": 1, "harmonic_per_cm": {"r²SCAN+rVV10": 1325, "rev-vdW-DF2": 1295, "PBEsol": 1287}, "normal_intensity_km_per_mol": {"r²SCAN+rVV10": 0.0, "rev-vdW-DF2": 0.0, "PBEsol": 0.0}, "in_plane_intensity_km_per_mol": {"PBEsol": 0.7}, "bond_Å": {"r²SCAN+rVV10": 1.399, "rev-vdW-DF2": 1.405, "PBEsol": 1.402}, "force_constant_eV_per_Å2": 30.7}, {"assignment": "bend of CH on two C", "at": "C156 C157 C158 C159 C160", "share_percent": 77, "modes": 2, "harmonic_per_cm": {"r²SCAN+rVV10": 1202, "rev-vdW-DF2": 1168, "PBEsol": 1160}, "range_per_cm": [1179, 1211], "harmonic_with_D_per_cm": 881, "normal_intensity_km_per_mol": {"r²SCAN+rVV10": 1.6, "rev-vdW-DF2": 1.1, "PBEsol": 11}, "in_plane_intensity_km_per_mol": {"PBEsol": 30}}, {"assignment": "rock of CH₃ on O", "at": "C167 C177", "modes": 4, "harmonic_per_cm": {"r²SCAN+rVV10": 1201, "rev-vdW-DF2": 1165, "PBEsol": 1158}, "range_per_cm": [1171, 1208], "harmonic_with_D_per_cm": 927, "normal_intensity_km_per_mol": {"r²SCAN+rVV10": 11, "rev-vdW-DF2": 9.2, "PBEsol": 10}, "in_plane_intensity_km_per_mol": {"PBEsol": 110}}, {"assignment": "C–C stretch of CH on two C", "at": "C156 C157 C160", "share_percent": 27, "mixed_with": "Si–C stretch of C on two C and Si (21%); bend of CH on two C (18%)", "modes": 1, "harmonic_per_cm": {"r²SCAN+rVV10": 1141, "rev-vdW-DF2": 1108, "PBEsol": 1110}, "harmonic_with_D_per_cm": 1082, "normal_intensity_km_per_mol": {"r²SCAN+rVV10": 7.2, "rev-vdW-DF2": 6.9, "PBEsol": 12}, "in_plane_intensity_km_per_mol": {"PBEsol": 47}, "bond_Å": {"r²SCAN+rVV10": 1.399, "rev-vdW-DF2": 1.405, "PBEsol": 1.402}, "force_constant_eV_per_Å2": 30.6}, {"assignment": "O–C stretch of CH₃ on O", "at": "C167 C177", "share_percent": 71, "modes": 2, "harmonic_per_cm": {"r²SCAN+rVV10": 1099, "rev-vdW-DF2": 1070, "PBEsol": 1094}, "range_per_cm": [1088, 1104], "normal_intensity_km_per_mol": {"r²SCAN+rVV10": 84, "rev-vdW-DF2": 82, "PBEsol": 63}, "in_plane_intensity_km_per_mol": {"PBEsol": 370}, "bond_Å": {"r²SCAN+rVV10": 1.424, "rev-vdW-DF2": 1.43, "PBEsol": 1.421}, "force_constant_eV_per_Å2": 20.7}, {"assignment": "mixed C–C stretch and skeletal bend of the phenyl ring", "modes": 1, "harmonic_per_cm": {"r²SCAN+rVV10": 1053, "rev-vdW-DF2": 1026, "PBEsol": 1029}, "normal_intensity_km_per_mol": {"r²SCAN+rVV10": 0.9, "rev-vdW-DF2": 0.7, "PBEsol": 0.2}, "in_plane_intensity_km_per_mol": {"PBEsol": 1.0}}, {"assignment": "bend of CH on two C", "at": "C156 C157 C158 C159 C160", "modes": 2, "harmonic_per_cm": {"r²SCAN+rVV10": 1002, "rev-vdW-DF2": 968, "PBEsol": 968}, "range_per_cm": [990, 1005], "harmonic_with_D_per_cm": 828, "normal_intensity_km_per_mol": {"r²SCAN+rVV10": 0.4, "rev-vdW-DF2": 0.7, "PBEsol": 12}, "in_plane_intensity_km_per_mol": {"PBEsol": 3.6}}, {"assignment": "bend of OH on two Al", "at": "O121", "modes": 1, "harmonic_per_cm": {"r²SCAN+rVV10": 999, "rev-vdW-DF2": 987, "PBEsol": 992}, "harmonic_with_D_per_cm": 749, "normal_intensity_km_per_mol": {"r²SCAN+rVV10": 0.0, "rev-vdW-DF2": 1.3, "PBEsol": 1.0}}, {"assignment": "Si–O stretch of O on two Al and Si", "at": "O114", "share_percent": 79, "modes": 1, "harmonic_per_cm": {"r²SCAN+rVV10": 974, "rev-vdW-DF2": 940, "PBEsol": 952}, "harmonic_with_D_per_cm": 970, "bond_Å": {"r²SCAN+rVV10": 1.613, "rev-vdW-DF2": 1.625, "PBEsol": 1.621}, "force_constant_eV_per_Å2": 27.7}, {"assignment": "bend of CH on two C", "at": "C156 C158 C160", "modes": 1, "harmonic_per_cm": {"r²SCAN+rVV10": 934, "rev-vdW-DF2": 903, "PBEsol": 902}, "harmonic_with_D_per_cm": 770, "normal_intensity_km_per_mol": {"r²SCAN+rVV10": 0.6, "rev-vdW-DF2": 0.4, "PBEsol": 0.5}}, {"assignment": "bend of OH on two Al", "at": "O124", "share_percent": 79, "modes": 1, "harmonic_per_cm": {"r²SCAN+rVV10": 896, "rev-vdW-DF2": 880, "PBEsol": 882}}, {"assignment": "bend of CH on two C", "at": "C156 C157 C159 C160", "modes": 1, "harmonic_per_cm": {"r²SCAN+rVV10": 875, "rev-vdW-DF2": 846, "PBEsol": 841}, "harmonic_with_D_per_cm": 681, "normal_intensity_km_per_mol": {"r²SCAN+rVV10": 0.7, "rev-vdW-DF2": 0.5, "PBEsol": 0.5}}, {"assignment": "bend of OH on two Al", "at": "O121 O122", "modes": 2, "harmonic_per_cm": {"r²SCAN+rVV10": 852, "rev-vdW-DF2": 843, "PBEsol": 843}, "range_per_cm": [849, 855], "harmonic_with_D_per_cm": 648}, {"assignment": "antisymmetric Si–O stretch of O on C and Si", "at": "O168 O178", "share_percent": 66, "modes": 1, "harmonic_per_cm": {"r²SCAN+rVV10": 784, "rev-vdW-DF2": 753, "PBEsol": 762}, "bond_Å": {"r²SCAN+rVV10": 1.653, "rev-vdW-DF2": 1.668, "PBEsol": 1.665}, "force_constant_eV_per_Å2": 22.0}, {"assignment": "bend of CH on two C", "at": "C157 C158 C159", "share_percent": 40, "mixed_with": "skeletal bend at C on two C and Si (38%)", "modes": 1, "harmonic_per_cm": {"r²SCAN+rVV10": 762, "rev-vdW-DF2": 734, "PBEsol": 736}}, {"assignment": "symmetric Si–O stretch of O on C and Si", "at": "O168", "share_percent": 34, "mixed_with": "skeletal bend at Si on C and three O (18%)", "modes": 1, "harmonic_per_cm": {"r²SCAN+rVV10": 742, "rev-vdW-DF2": 718, "PBEsol": 719}, "harmonic_with_D_per_cm": 710, "bond_Å": {"r²SCAN+rVV10": 1.653, "rev-vdW-DF2": 1.67, "PBEsol": 1.665}, "force_constant_eV_per_Å2": 21.7}, {"assignment": "bend of CH on two C", "at": "C156 C157 C158 C159 C160", "modes": 1, "harmonic_per_cm": {"r²SCAN+rVV10": 717, "rev-vdW-DF2": 692, "PBEsol": 692}, "harmonic_with_D_per_cm": 549}, {"assignment": "Al–O stretch of OH on two Al", "at": "O124", "share_percent": 64, "mixed_with": "bend of OH on two Al (18%)", "coupling_percent": 7, "modes": 1, "harmonic_per_cm": {"r²SCAN+rVV10": 699, "rev-vdW-DF2": 691, "PBEsol": 696}, "bond_Å": {"r²SCAN+rVV10": 1.806, "rev-vdW-DF2": 1.817, "PBEsol": 1.815}, "force_constant_eV_per_Å2": 11.5}, {"assignment": "symmetric Si–O stretch of O on C and Si", "at": "O168 O178", "share_percent": 31, "modes": 1, "harmonic_per_cm": {"r²SCAN+rVV10": 680, "rev-vdW-DF2": 656, "PBEsol": 658}, "normal_intensity_km_per_mol": {"r²SCAN+rVV10": 0.1, "rev-vdW-DF2": 0.7, "PBEsol": 0.6}, "bond_Å": {"r²SCAN+rVV10": 1.653, "rev-vdW-DF2": 1.67, "PBEsol": 1.665}, "force_constant_eV_per_Å2": 21.7}, {"assignment": "skeletal bend at CH on two C", "at": "C156 C157 C159", "share_percent": 59, "modes": 1, "harmonic_per_cm": {"r²SCAN+rVV10": 632, "rev-vdW-DF2": 612, "PBEsol": 608}, "harmonic_with_D_per_cm": 604, "normal_intensity_km_per_mol": {"r²SCAN+rVV10": 1.5, "rev-vdW-DF2": 0.4, "PBEsol": 0.5}}, {"assignment": "skeletal bend at CH on two C", "at": "C156 C159", "share_percent": 75, "mixed_with": "skeletal bend at C on two C and Si (17%)", "modes": 1, "harmonic_per_cm": {"r²SCAN+rVV10": 406, "rev-vdW-DF2": 389, "PBEsol": 383}, "harmonic_with_D_per_cm": 352, "normal_intensity_km_per_mol": {"r²SCAN+rVV10": 0.3, "rev-vdW-DF2": 0.1, "PBEsol": 0.1}, "in_plane_intensity_km_per_mol": {"PBEsol": 0.2}}], "strongest_left_out_for_their_coupling": ["Al–O stretch of OH on two Al", "bend of OH on two Al", "skeletal bend at Al on six O", "skeletal bend at Si on C and three O", "skeletal bend at OH on two Al"], "agreement": "rev-vdW-DF2's wavenumbers lie a mean 2.9% below r²SCAN+rVV10's, and it agrees on the order of 125 of 125 pairs of bands 20 to 200 cm⁻¹ apart. PBEsol's wavenumbers lie a mean 3.0% below r²SCAN+rVV10's, and it agrees on the order of 124 of 125 pairs of bands 20 to 200 cm⁻¹ apart."}, "difference_spectrum": {"about": "r²SCAN+rVV10's harmonic spectrum of the moving groups alone, after the step less before, for a field along the normal, with Gaussian lines 20 cm⁻¹ wide at half height. These are its largest peaks above 1070 cm⁻¹ that come from the bands given, each as the km/mol of one line of the same height. A band that only shifts makes a loss beside a gain, though one of the two can be too low or too weak to be listed. Gases aren't included. Nor are any groups that were held, whose intensities can change by as much or more, as an adsorbate screens or turns them.", "peaks": [{"per_cm": 3865, "mostly": "O–H stretch of OH on two Al"}, {"per_cm": 3819, "mostly": "O–H stretch of OH on two Al"}, {"per_cm": 3792, "mostly": "O–H stretch of weakly hydrogen-bonded OH on two Al"}, {"per_cm": 3772, "mostly": "O–H stretch of hydrogen-bonded OH on two Al"}, {"per_cm": 3610, "mostly": "O–H stretch of hydrogen-bonded OH on two Al"}, {"per_cm": 3169, "gain": 3.5, "mostly": "C–H stretch of CH on two C"}, {"per_cm": 3079, "gain": 15, "mostly": "antisymmetric C–H stretch of CH₃ on O"}, {"per_cm": 2991, "mostly": "symmetric C–H stretch of CH₃ on O"}, {"per_cm": 1490, "gain": 3.5, "mostly": "antisymmetric deformation of CH₃ on O"}, {"per_cm": 1207, "mostly": "rock of CH₃ on O"}, {"per_cm": 1141, "gain": 7.2, "mostly": "C–C stretch of CH on two C"}, {"per_cm": 1103, "gain": 67, "mostly": "O–C stretch of CH₃ on O"}], "held_groups": "By PBEsol's forces in fields of ±0.1 V/Å, and with each bond as a local mode, the held bonds' stretches' summed normal intensity goes from 85 to 82 km/mol for 17 O–H."}, "run_times": ["r²SCAN+rVV10 relaxation in VASP, after a rough warm-up in PBEsol, 2 runs (154 to 175 atoms): 2,614 to 7,133 s each on 32 vCPUs (AMD EPYC).", "r²SCAN+rVV10 force constants and dipole derivatives by finite differences in VASP, after a rough warm-up in PBEsol, 11 runs (154 to 175 atoms): 1,619 to 8,779 s each on 32 vCPUs (AMD EPYC, Intel Xeon).", "rev-vdW-DF2 relaxation in VASP, after a rough warm-up in PBEsol, 2 runs (154 to 175 atoms): 1,733 to 5,039 s each on 16 vCPUs (AMD EPYC).", "rev-vdW-DF2 force constants and dipole derivatives by finite differences in VASP, after a rough warm-up in PBEsol, 7 runs (154 to 175 atoms): 1,138 to 11,444 s each on 16 vCPUs (AMD EPYC, Intel Xeon).", "PBEsol relaxation in VASP, after a rough warm-up in PBEsol, 2 runs (154 to 175 atoms): 1,087 to 2,702 s each on 16 vCPUs (AMD EPYC, Intel Xeon).", "PBEsol force constants and dipole derivatives by finite differences in VASP, after a rough warm-up in PBEsol, 7 runs (154 to 175 atoms): 1,126 to 5,096 s each on 16 vCPUs (AMD EPYC).", "PBEsol Born charges by perturbation theory in VASP, after a rough warm-up in PBEsol, 2 runs (154 to 175 atoms): 4,507 to 6,159 s each on 16 vCPUs (AMD EPYC).", "PBEsol forces in two fields along the normal in VASP, after a rough warm-up in PBEsol, 2 runs (154 to 175 atoms): 464 to 581 s each on 16 vCPUs (AMD EPYC)."]}